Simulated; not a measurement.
{"formula": "SmRh2", "space_group": "Fd-3m", "property": "relaxed structure and ground state", "method": {"name": "vdW-DF-cx", "program": "VASP 6.6.1", "in_general": "The crystal is relaxed with density functional theory in VASP, a plane-wave PAW code, using vdW-DF-cx, a nonlocal van der Waals functional, with spin. DFT starts from a learned potential's guess (PET-MAD or PET-OMat) where that lies near the starting structure, and from the starting structure too where the guess goes far. A few collinear magnetic orders are tried wherever a moment survives, and the relaxation keeps the starting symmetry unless such an order lowers it. All this is at 0 K, for perfectly ordered crystals, without zero-point energy, spin–orbit coupling or a Hubbard U. VASP gives the energies, forces and stresses, and our own optimiser moves the atoms and the cell, with the stress corrected for the finite cutoff.", "caveats": ["Holding 4f in the core can leave false steps in formation energy against La and Lu, which keep it in the valence. We haven't measured them in vdW-DF-cx. A frozen 4f shell overstates the lanthanides' contraction. In our r²SCAN tests against measured cells, insulators' volumes were typically 2% too large with Pr or Nd and 1 to 2% too small with Dy to Tm, against 0.5% too large with Y, La or Lu.", "Our PAW files hold the 4f electrons of Sm in the core, as those of a trivalent ion, so its 4f moments and levels are left out unless a method treats that shell by name."]}, "notes": ["Sm is calculated as trivalent, with its 4f electrons held in the core, so their moment and levels are left out.", "Holding 4f in the core can leave false steps in formation energy against La and Lu, which keep it in the valence. We haven't measured them in vdW-DF-cx. A frozen 4f shell overstates the lanthanides' contraction. In our r²SCAN tests against measured cells, insulators' volumes were typically 2% too large with Pr or Nd and 1 to 2% too small with Dy to Tm, against 0.5% too large with Y, La or Lu."], "structure": {"origin_choice": 2, "cell": {"a": 7.509}, "sites": [["Sm", "8a", 0.125, 0.125, 0.125], ["Rh", "16d", 0.5, 0.5, 0.5]], "relaxed_in": "vdW-DF-cx", "starting_structure": "a measured one from the Crystallography Open Database", "before_relaxation": {"space_group": "Fd-3m", "origin_choice": 2, "cell": {"a": 7.54}, "sites": [["Sm", "8a", 0.125, 0.125, 0.125], ["Rh", "16d", 0.5, 0.5, 0.5]]}}, "values": {"volume_Å3_per_atom": 17.64, "density_g_per_cm3": 11.17, "formation_energy_eV_per_atom": -0.696, "band_gap_eV": 0.0, "magnetic_order_without_4f_moments": "none"}, "measured": ["Measured at an unlisted temperature: a = 7.540 Å (Zeitschrift für Metallkunde 64, 197, 1973; COD 1538084). The relaxed volume is 1.2% smaller."], "notes_on_the_results": {"notes": ["Relaxed SmRh₂: space group Fd-3m, 6 atoms in the primitive cell, 17.64 Å³ per atom, 11.17 g/cm³", "Neighbours: Sm has 12 Rh at 3.11 Å and 4 Sm at 3.25 Å. Rh has 6 Rh at 2.65 Å and 6 Sm at 3.11 Å [icosahedron].", "Formation energy: −0.696 eV per atom, from rhombohedral Sm (space group R-3m) and fcc Rh (space group Fm-3m).", "Magnetism: no moments. No lower state came from starting with parallel spins. Sm's 4f moment is left out, since its 4f electrons are held in the core.", "Band gap (vdW-DF-cx): none, so it is a metal. The density of states at the Fermi level, averaged over about 0.1 eV, is 0.46 per eV per atom."]}, "run_times": {"this_calculation": ["The learned potential PET-OMat, first guess at the structure, which DFT may not use (6 atoms): 7 s on 4 vCPUs (AMD EPYC).", "VASP, vdW-DF-cx single point, 4 runs (6 atoms): from 26 s (6×6×6 k-mesh, light settings) to 33 s (432 k-points) on 16 vCPUs, summing to 2.0 min.", "The learned potential PET-OMat, finite-difference Hessian to precondition DFT's relaxation (6 atoms): 10 s on 4 vCPUs (AMD EPYC).", "VASP, vdW-DF-cx relaxation (6 atoms, 6×6×6 k-mesh, 3 steps): 59 s on 16 vCPUs (AMD EPYC).", "VASP, vdW-DF-cx single point with band energies (6 atoms, 432 k-points, bands at 45 k-points): 67 s on 16 vCPUs (Intel Xeon).", "Together these used 66 vCPU-minutes."]}}